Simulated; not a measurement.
{"series": "A metal's adatom takes a ligand from the terrace and desorbs (the metal and its face: Mo on Mo(110); the element that it takes: O; the atoms of that element that it already has: 2; its other ligands, which are O atoms: 0)", "what_changes": "the atoms of that element on the cell's terrace", "about": "These values are gathered from the members' own records, and the series may have further members that aren't given here. A pair of members is compared in the methods that have both. The methods disagree on it if two put it in opposite orders, each by more than any stated margin, and it's otherwise too close to tell if one is within that margin. Signs are counted likewise. A percentage is null where the mean size is within the margin. Agreement between methods doesn't show that they're right.", "quantities": [{"quantity": "the barrier to the ligand's uptake, from the lowest earlier minimum, in eV"}, {"quantity": "the reaction energy of the ligand's uptake, to the lowest adsorbed product found, in eV", "methods_and_checks": ["Plane-wave PAW DFT on slabs in the DFT code, with no zero-point terms. A learned potential proposed the structures, r²SCAN+rVV10 converged them, and any other method is a single point on those. This sort of step hasn't been checked against measurements. In a related check of 14 measured bonds of H, O, Cl and I atoms to metals, r²SCAN+rVV10 overbound by a mean 12% (28% in the four with a halogen), where RPBE erred by 5%. RPBE has no dispersion term, so can put a state that dispersion binds, as it does a large adsorbed molecule, far too high. The methods' agreement is therefore also counted without it."]}, {"quantity": "the desorption energy of the lowest adsorbed product found, in eV", "methods_and_checks": ["Plane-wave PAW DFT on slabs in the DFT code, with no zero-point terms. A learned potential proposed the structures, r²SCAN+rVV10 converged them, and any other method is a single point on those. This sort of step hasn't been checked against measurements. In a related check of 14 measured bonds of H, O, Cl and I atoms to metals, r²SCAN+rVV10 overbound by a mean 12% (28% in the four with a halogen), where RPBE erred by 5%. RPBE has no dispersion term, so can put a state that dispersion binds, as it does a large adsorbed molecule, far too high. The methods' agreement is therefore also counted without it."], "agreement": {"margin": 0.03, "all methods but RPBE": {"on_each_pair's_order": {"agree": 3, "disagree": 0}}, "all methods": {"on_each_pair's_order": {"agree": 3, "disagree": 0}}, "rev-vdW-DF2 against r²SCAN+rVV10": {"on_each_pair's_order": {"agree": 3, "disagree": 0}, "mean_difference": -0.6, "mean_absolute_difference_as_percent_of_the_mean_size": 9.5}, "RPBE against r²SCAN+rVV10": {"on_each_pair's_order": {"agree": 3, "disagree": 0}, "mean_difference": -2.41, "mean_absolute_difference_as_percent_of_the_mean_size": 38.4}}}, {"quantity": "the reaction energy, to the product in the gas, in eV", "methods_and_checks": ["Plane-wave PAW DFT on slabs in the DFT code, with no zero-point terms. A learned potential proposed the structures, r²SCAN+rVV10 converged them, and any other method is a single point on those. This sort of step hasn't been checked against measurements. In a related check of 14 measured bonds of H, O, Cl and I atoms to metals, r²SCAN+rVV10 overbound by a mean 12% (28% in the four with a halogen), where RPBE erred by 5%. RPBE has no dispersion term, so can put a state that dispersion binds, as it does a large adsorbed molecule, far too high. The methods' agreement is therefore also counted without it."], "agreement": {"margin": 0.03, "all methods but RPBE": {"on_each_pair's_order": {"agree": 3, "disagree": 0}}, "all methods": {"on_each_pair's_order": {"agree": 3, "disagree": 0}}, "rev-vdW-DF2 against r²SCAN+rVV10": {"on_each_pair's_order": {"agree": 3, "disagree": 0}, "mean_difference": -0.63, "mean_absolute_difference_as_percent_of_the_mean_size": 9.1}, "RPBE against r²SCAN+rVV10": {"on_each_pair's_order": {"agree": 3, "disagree": 0}, "mean_difference": -2.52, "mean_absolute_difference_as_percent_of_the_mean_size": 36.4}}}]}